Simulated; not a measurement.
{"formula": "BiB2O4F", "space_group": "P3_2", "property": "lattice thermal conductivity", "of": {"temperature_K": 600}, "method": {"name": "the phonons' Boltzmann equation with three-phonon, four-phonon and isotope scattering, and wave-like tunnelling between branches, on forces from r²SCAN", "program": "The DFT code, phono3py 4.13 and FourPhonon 1.3, with our own scripts for the force constants", "known_error": "In our test of r²SCAN near 300 K on 7 crystals with such strongly damped phonons, it was typically a factor of 1.4 from the measured value, and mostly too low."}, "notes": ["The conductivity is a mean over directions, for the perfect lattice as it is at 0 K, whether or not that survives to this temperature.", "The force constants were fitted to the forces in 92 randomly displaced supercells, with Born charges found by perturbation theory with r²SCAN.", "The strongest bonds set the cubic forces' share, which says little of a loosely held atom.", "The carriers' medians are weighted by the heat that each mode carries, and that of the free path needn't be the product of the other two. These medians follow whichever modes still carry the heat, so more scattering can raise them.", "Branches are counted from the lowest at each wavevector.", "The phonons' mesh has 343 wavevectors, and a listed mode's share of the heat is that of all its equivalent wavevectors together. The modes nearest Γ also stand for the longer waves that the mesh misses, so their shares, and those of the lowest frequencies, depend on the mesh. The four-phonon rates are sampled at random, so the lifetime and share of a mode that is scattered mostly that way can be far off.", "Tunnelling between branches is in the conductivity, and is left out of the shares of the heat and of the medians.", "The grains' walls are taken to scatter every phonon. The values by axis within one grain have the bulk crystal's tunnelling.", "Wavevectors q are in the reciprocal axes of the conventional cell.", "The vibrations are calculated without spin–orbit coupling, which can shift them with such heavy atoms.", "The remaining notes are on the crystal's structure and ground state.", "With spin–orbit coupling a gap in r²SCAN is usually too narrow, so it needn't be nearer the real one than the gap without."], "caution": "Some of these results are doubtful; see the notes after them.", "structure": {"cell": {"a": 6.722, "c": 6.47}, "sites": [["Bi", "3a", 0.0393, 0.4331, 0], ["B", "3a", 0.017, 0.3965, 0.4506], ["B", "3a", 0.0237, 0.9035, 0.0018], ["O", "3a", 0.0375, 0.0946, 0.886], ["O", "3a", 0.149, 0.5914, 0.3149], ["O", "3a", 0.1529, 0.3528, 0.6007], ["O", "3a", 0.3108, 0.1089, 0.6404], ["F", "3a", 0.5763, 0.1445, 0.9025]], "relaxed_in": "r²SCAN", "starting_structure": "a measured one from the Crystallography Open Database"}, "values": {"conductivity_W_per_m_K": 1.7, "conductivity_by_axis_W_per_m_K": {"a": 1.4, "b": 1.4, "c": 2.2}, "isotopically_pure_conductivity_W_per_m_K": 1.7, "conductivity_in_100_nm_grains_W_per_m_K": 1.5, "conductivity_by_axis_within_one_100_nm_grain_W_per_m_K": {"a": 1.2, "b": 1.2, "c": 2.1}, "frequency_below_which_heat_is_carried_in_100_nm_grains_cm-1": {"50%": 55, "90%": 636}, "percent_of_heat_by_the_lowest_three_branches_in_100_nm_grains": 60, "lattice_thermal_diffusivity_mm2_per_s": 0.51, "isochoric_heat_capacity_MJ_per_m3_K": 3.3, "heat_carriers": {"median_free_path_nm": 10, "median_speed_km_per_s": 2.5, "median_lifetime_ps": 4.0, "percent_of_heat_capacity_that_carries_half_the_heat": 0.39}, "frequency_below_which_heat_is_carried_cm-1": {"50%": 44, "90%": 617}, "percent_of_heat_by_frequency_cm-1": {"0 to 100": 70, "100 to 200": 5, "200 to 300": 6, "300 to 400": 2, "400 to 500": 4, "500 to 600": 1, "600 to 700": 6, "over 700": 4}, "percent_of_heat_by_branch": {"1": 22, "2": 29, "3": 16, "4": 1, "5": 2, "6": 1, "7 to 72": 30}, "modes_that_carry_the_most_heat": [{"branch": 2, "at": "q = (1/7, 0, 0)", "equivalent_wavevectors": 6, "frequency_cm-1": 28, "speed_km_per_s": 3.0, "lifetime_ps": 22, "percent_of_heat": 10.1}, {"branch": 3, "at": "q = (1/7, 0, 0)", "equivalent_wavevectors": 6, "frequency_cm-1": 40, "speed_km_per_s": 4.3, "lifetime_ps": 7.6, "percent_of_heat": 7.2}, {"branch": 1, "at": "q = (1/7, 0, 0)", "equivalent_wavevectors": 6, "frequency_cm-1": 23, "speed_km_per_s": 2.8, "lifetime_ps": 18, "percent_of_heat": 7.0}, {"branch": 2, "at": "q = (1/7, 0, 1/7)", "equivalent_wavevectors": 6, "frequency_cm-1": 35, "speed_km_per_s": 2.8, "lifetime_ps": 11, "percent_of_heat": 3.6}, {"branch": 3, "at": "q = (0, 0, 1/7)", "equivalent_wavevectors": 2, "frequency_cm-1": 44, "speed_km_per_s": 5.1, "lifetime_ps": 7.3, "percent_of_heat": 3.2}, {"branch": 1, "at": "q = (0, 0, 1/7)", "equivalent_wavevectors": 2, "frequency_cm-1": 21, "speed_km_per_s": 3.0, "lifetime_ps": 22, "percent_of_heat": 3.2}, {"branch": 2, "at": "q = (0, 1/7, 1/7)", "equivalent_wavevectors": 6, "frequency_cm-1": 34, "speed_km_per_s": 2.7, "lifetime_ps": 8.9, "percent_of_heat": 2.7}, {"branch": 3, "at": "q = (0, 1/7, 1/7)", "equivalent_wavevectors": 6, "frequency_cm-1": 55, "speed_km_per_s": 4.0, "lifetime_ps": 3.5, "percent_of_heat": 2.5}], "heat_capacity_weighted_anharmonic_linewidth_percent_of_frequency": 4.1, "cubic_forces_at_classical_thermal_displacements_percent_of_harmonic": 16, "four_phonon_percent_of_heat_carrying_phonons_scattering": 17, "tunnelling_percent_of_conductivity": 39}, "ground_state": {"method": "r²SCAN", "program": "dft", "energy_above_hull_meV_per_atom": 0, "magnetic_order": "none"}, "notes_on_the_results": {"notes": ["The conductivity would be 15% higher without four-phonon scattering, and unchanged in the relaxation-time approximation.", "Our own correction for the longest sound waves, which phono3py's mesh samples poorly, gives 11% of the conductivity.", "Tunnelling isn't calculated again for the mean values without four-phonon scattering, with one isotope of each element and in grains, but is held at 0.66 W/(m K).", "By the fitted force constants, the lowest optical mode at Γ is 81 cm⁻¹, moving the atoms mostly perpendicular to c, with 96% of its kinetic energy on Bi; and the lowest mode of the waves that double the cell, at A, is 54 cm⁻¹, moving the atoms mostly perpendicular to c, with 78% of its kinetic energy on Bi and 13% on O.", "At 600 K its phonons are strongly damped. Heat then also shifts their frequencies, which is left out, and can change the value by a third or more.", "A separate calculation of its harmonic spectrum, by frozen waves, found no imaginary mode at its own wavevectors.", "The remaining notes are on the crystal's structure and ground state.", "Without spin–orbit coupling, a wide gap in r²SCAN of an oxide of Bi is typically within about 10% of the measured edge of absorption."]}, "run_times": {"this_property": ["Drawing of randomly displaced supercells: 3 s on 4 vCPUs (AMD EPYC).", "r²SCAN single point, 84 runs: from 7 s (96 atoms, 4 k-points) to 26 s (120 atoms, 4 k-points) on 16 vCPUs (AMD EPYC), summing to 20 min.", "r²SCAN single point, 12 runs (72 atoms, 4 k-points): 16 to 22 s each on 4 vCPUs (AMD EPYC), summing to 3.9 min.", "r²SCAN DFPT permittivity and Born charges with their ground state (24 atoms, 4×4×4 k-mesh, further k-points of its own for the field's response): 11 s on 16 vCPUs (AMD EPYC).", "phono3py and FourPhonon, phonon Boltzmann transport with three-phonon scattering and randomly sampled four-phonon processes, after a fit of force constants to given forces (24 atoms, 343 three-phonon q-points): 9.0 min on 16 vCPUs (Intel Xeon).", "Together these used 8.1 vCPU-hours."]}}